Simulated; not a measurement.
{"material": "amorphous SiO₂/largely crystalline HfO₂ with an oxide layer of 75% Ga and 25% Tl", "family": "dipole layers between amorphous silica and largely crystalline hafnia", "design": {"dopant": "Tl", "codopant": "Ga", "share": 75}, "added_cations_1e14_per_cm2": {"Ga": 5.44, "Tl": 1.81}, "method": "Learned potentials made this structure. NEP89 quenched the two films, and PET-MAD relaxed them, and then, with every mass set to 25 u, melted the middle of the stack at 5000 K, held it at 3200 K for 4.5 ps, cooled it to 1400 K in 9 ps and then to 100 K, and relaxed it. r²SCAN at 500 eV (PAW, Γ point, dipole correction) then relaxed it for up to 12 steps, towards 0.12 eV/Å. Atoms tagged 0 stayed where the potentials put them, and those tagged 2 moved as one body. The undoped stacks' and crystalline oxides' values were calculated beforehand in the DFT code, with the same PAW files. A threshold shift is the vacuum step of a blank, which is the same stack with a layer of HfO₂, less this stack's.", "check_against_measurements": "This method missed its check: for six elements, differences between mean shifts were 0.32 V off, where 0.25 was allowed and predicting no change gives 0.44. That supports a large change's direction, and not its size. The other quantities are unchecked. No measured shift was compared for Ga. No measured shift was compared for Tl.", "limits": "There is no silicon channel, gate metal or fixed charge, and the layer was put at the interface by hand. The potentials have no explicit long-range electrostatics. PET-MAD's energies favour large dipoles more than r²SCAN's do, so it probably exaggerates differences between layers. The slab's free faces can set its gap. The melt's height is fixed by an assumed volume for each oxide, which the added thickness mostly repeats.", "note": "This is one small glass. Its step scatters from glass to glass by 0.6 to 1.2 V, depending on the layer, so only the mean of many is a prediction. A state's shares are as the DFT code divides it among the atoms, and another division would give other shares.", "zero_of_the_shifts": "The blank only adds HfO₂ to HfO₂, which should shift nothing, yet its vacuum step lies 0.26 ± 0.05 V from that of the stack with no layer, for an unknown cause. So the zero of these shifts is unsure by about that much, and those from the blank were mostly more negative than the measured ones.", "threshold_shift_of_all_cells_V": {"mean": -0.435, "standard_error": 0.077, "cells": 125, "mean_from_the_stack_with_no_layer": -0.174}, "r2SCAN": {"vacuum_step_hafnia_less_silica_eV": -1.298, "slab_gap_eV": 4.169, "highest_filled_state_shares": {"Si": 0.01, "O": 0.63, "Hf": 0.0, "Ga": 0.03, "Tl": 0.33}, "lowest_empty_state_shares": {"Si": 0.0, "O": 0.4, "Hf": 0.6, "Ga": 0.0, "Tl": 0.0}, "threshold_shift_V": -0.302, "largest_force_left_eV_per_angstrom": 0.109, "dopants": {"Ga": {"effective_coordination_number": 4.05, "oxygen_bond_angstrom": 1.858, "share_of_its_oxygens_on_Si": 0.21, "share_of_its_oxygens_on_Hf": 0.68}, "Tl": {"effective_coordination_number": 4.15, "oxygen_bond_angstrom": 2.76, "share_of_its_oxygens_on_Si": 0.5, "share_of_its_oxygens_on_Hf": 0.3}}, "Si_O_Si_bridges": 45, "oxygens_on_one_Si": 6, "O_O_bonds": 0}, "structure_from_the_learned_potentials": {"cell_angstrom": [10.5, 10.5, 29.0], "elements": "Si Si Si Si O Si O O O O O O O O Si O Si O O O O Si Si O Si O Si Si O Si O Si O O Si O O Si Si O Si O O O Si O Si O O O O O O O O Si O O O Si O O O O O O Si O O O Si O O O O Hf Hf Hf O O Hf O Hf O Hf O O Hf O O Hf Hf O O Hf Hf O O Hf Hf O O O O Hf O O Hf O Hf O O Hf O O O O O O O Hf O O O O Hf Hf O O O O O Hf Hf O O O O O O O O Hf Hf Ga O O Tl O O Ga Ga O Ga Ga O O O Ga Tl O O", "tags": "101101010100101010011001100100000010100100011100110111110010110101011110122222222111122111122121111111221112212121212212111211212211122212122222111111111111111111", "positions_angstrom": [[2.415, 9.609, 11.939], [0.029, 0.477, 6.417], [5.65, 1.185, 11.103], [1.369, 1.093, 10.073], [0.359, 4.674, 5.778], [9.606, 2.721, 11.146], [9.82, 3.483, 7.8], [6.89, 0.426, 11.812], [0.684, 6.24, 7.988], [5.951, 5.282, 18.044], [0.181, 1.954, 5.766], [3.672, 9.9, 8.069], [10.138, 7.759, 10.103], [10.15, 7.222, 5.789], [4.914, 3.726, 9.735], [7.643, 7.976, 5.867], [10.276, 6.285, 9.335], [6.54, 6.491, 7.665], [8.519, 3.264, 5.497], [5.017, 0.06, 10.146], [9.496, 8.139, 17.912], [5.299, 6.483, 8.677], [2.772, 0.63, 7.468], [5.422, 4.112, 13.44], [8.388, 0.014, 11.459], [7.267, 3.893, 7.719], [9.726, 9.904, 8.938], [4.275, 3.25, 12.65], [4.418, 3.445, 8.168], [9.18, 8.419, 6.293], [9.658, 9.838, 5.618], [4.358, 3.107, 6.598], [4.987, 6.878, 5.586], [2.139, 1.494, 8.696], [0.083, 5.293, 12.052], [1.559, 10.446, 6.626], [3.24, 9.661, 13.347], [0.732, 6.16, 6.358], [6.57, 6.749, 6.076], [5.15, 7.978, 9.323], [3.713, 6.039, 6.249], [9.44, 8.628, 7.912], [3.912, 6.239, 7.853], [5.91, 2.483, 10.132], [4.236, 9.309, 9.514], [5.649, 9.609, 14.572], [8.556, 4.02, 8.674], [9.779, 0.637, 7.862], [4.774, 1.706, 12.356], [1.287, 5.264, 13.064], [2.232, 6.563, 5.856], [0.515, 2.403, 10.426], [5.521, 5.255, 9.714], [9.002, 9.19, 12.169], [8.516, 3.144, 10.024], [10.137, 8.103, 11.728], [7.074, 5.351, 5.426], [8.817, 5.601, 8.997], [9.688, 3.926, 12.221], [9.993, 3.36, 6.189], [0.511, 5.374, 10.472], [2.182, 0.645, 11.413], [3.708, 4.437, 5.901], [0.569, 10.181, 9.796], [3.584, 1.677, 6.509], [2.993, 3.256, 13.618], [7.146, 3.866, 6.095], [3.953, 3.795, 11.086], [3.161, 8.876, 10.676], [8.448, 10.188, 9.874], [4.127, 10.126, 14.686], [5.812, 2.971, 5.864], [0.723, 2.795, 19.592], [0.711, 6.638, 23.521], [7.714, 6.638, 23.514], [4.214, 0.019, 22.043], [5.963, 2.684, 23.144], [7.714, 0.021, 22.045], [5.964, 4.154, 21.751], [9.466, 6.683, 21.558], [9.463, 2.684, 23.15], [5.813, 6.541, 14.97], [4.184, 9.427, 18.16], [4.338, 2.758, 19.075], [0.675, 9.437, 18.309], [5.965, 6.682, 21.558], [9.464, 4.155, 21.76], [2.875, 2.883, 15.579], [0.724, 8.026, 19.75], [4.228, 5.528, 19.936], [7.696, 9.429, 18.143], [7.714, 5.269, 22.041], [7.71, 3.832, 23.571], [9.489, 2.942, 17.727], [0.714, 5.271, 22.046], [7.866, 4.326, 17.952], [2.17, 2.59, 17.541], [7.775, 5.513, 19.857], [0.755, 4.12, 18.007], [2.444, 1.62, 19.333], [2.547, 5.24, 18.067], [1.118, 4.07, 15.841], [2.46, 1.435, 21.561], [2.462, 9.407, 21.76], [9.438, 1.645, 19.356], [0.661, 0.315, 19.882], [0.619, 9.095, 16.127], [0.712, 0.022, 22.047], [5.965, 1.432, 21.561], [5.947, 6.8, 19.408], [2.46, 6.686, 21.563], [2.436, 0.05, 18.065], [4.214, 5.27, 22.042], [4.371, 3.988, 16.25], [4.215, 6.636, 23.516], [4.246, 8.026, 19.59], [9.463, 9.406, 21.755], [4.214, 3.829, 23.569], [4.193, 0.28, 19.888], [5.964, 9.404, 21.754], [5.923, 1.503, 19.478], [7.712, 0.284, 19.889], [5.942, 0.17, 17.947], [0.713, 1.389, 23.521], [7.629, 8.028, 19.566], [9.5, 6.797, 19.467], [2.463, 2.683, 23.147], [9.422, 0.164, 17.971], [7.712, 9.08, 23.571], [0.71, 9.081, 23.572], [0.71, 5.498, 19.861], [9.558, 5.464, 17.91], [2.458, 6.742, 19.466], [2.462, 7.934, 23.148], [4.214, 9.078, 23.57], [0.714, 3.832, 23.574], [7.925, 8.854, 16.049], [7.714, 1.389, 23.52], [5.877, 8.159, 17.582], [4.213, 1.387, 23.516], [2.464, 4.156, 21.758], [9.463, 1.435, 21.564], [5.964, 7.932, 23.144], [9.462, 7.933, 23.144], [5.822, 4.723, 15.185], [9.23, 1.337, 11.905], [9.738, 6.672, 12.356], [3.998, 6.588, 12.995], [2.462, 6.664, 15.055], [3.734, 1.113, 15.174], [2.182, 8.124, 15.98], [0.964, 5.627, 14.829], [2.394, 8.039, 17.86], [9.574, 8.013, 15.975], [4.257, 4.417, 18.176], [9.91, 6.469, 15.22], [7.286, 3.994, 16.062], [7.478, 2.761, 19.203], [6.225, 8.168, 15.609], [8.76, 2.17, 15.16], [1.072, 8.712, 12.214], [3.674, 9.202, 16.0]]}, "structure_after_r2SCAN": {"cell_angstrom": [10.5, 10.5, 29.0], "elements": "Si Si Si Si O Si O O O O O O O O Si O Si O O O O Si Si O Si O Si Si O Si O Si O O Si O O Si Si O Si O O O Si O Si O O O O O O O O Si O O O Si O O O O O O Si O O O Si O O O O Hf Hf Hf O O Hf O Hf O Hf O O Hf O O Hf Hf O O Hf Hf O O Hf Hf O O O O Hf O O Hf O Hf O O Hf O O O O O O O Hf O O O O Hf Hf O O O O O Hf Hf O O O O O O O O Hf Hf Ga O O Tl O O Ga Ga O Ga Ga O O O Ga Tl O O", "tags": "101101010100101010011001100100000010100100011100110111110010110101011110122222222111122111122121111111221112212121212212111211212211122212122222111111111111111111", "positions_angstrom": [[2.408, 9.555, 11.851], [0.029, 0.477, 6.417], [5.676, 1.15, 11.039], [1.368, 1.092, 10.068], [0.359, 4.674, 5.778], [9.618, 2.71, 11.126], [9.82, 3.483, 7.8], [6.915, 0.447, 11.805], [0.684, 6.24, 7.988], [5.979, 4.978, 17.765], [0.181, 1.954, 5.766], [3.672, 9.9, 8.069], [10.132, 7.75, 10.083], [10.15, 7.222, 5.789], [4.907, 3.708, 9.712], [7.643, 7.976, 5.867], [10.27, 6.282, 9.317], [6.54, 6.491, 7.665], [8.519, 3.264, 5.497], [5.096, 0.005, 10.085], [9.535, 7.831, 17.627], [5.299, 6.483, 8.677], [2.772, 0.63, 7.468], [5.308, 3.976, 13.263], [8.4, -0.004, 11.448], [7.267, 3.893, 7.719], [9.726, 9.904, 8.938], [4.16, 3.101, 12.514], [4.418, 3.445, 8.168], [9.18, 8.419, 6.293], [9.658, 9.838, 5.618], [4.358, 3.107, 6.598], [4.987, 6.878, 5.586], [2.139, 1.494, 8.696], [0.102, 5.259, 11.991], [1.559, 10.446, 6.626], [3.285, 9.508, 13.21], [0.732, 6.16, 6.358], [6.57, 6.749, 6.076], [5.179, 7.97, 9.315], [3.713, 6.039, 6.249], [9.44, 8.628, 7.912], [3.912, 6.239, 7.853], [5.927, 2.479, 10.108], [4.256, 9.29, 9.475], [5.72, 9.362, 14.33], [8.556, 4.02, 8.674], [9.779, 0.637, 7.862], [4.698, 1.579, 12.238], [1.396, 5.171, 12.877], [2.232, 6.563, 5.856], [0.533, 2.412, 10.417], [5.503, 5.244, 9.716], [9.002, 9.163, 12.149], [8.518, 3.128, 10.015], [10.135, 8.074, 11.702], [7.074, 5.351, 5.426], [8.817, 5.601, 8.997], [9.681, 3.914, 12.205], [9.993, 3.36, 6.189], [0.495, 5.338, 10.414], [2.18, 0.611, 11.394], [3.708, 4.437, 5.901], [0.564, 10.181, 9.79], [3.584, 1.677, 6.509], [2.873, 3.019, 13.463], [7.146, 3.866, 6.095], [3.857, 3.691, 10.977], [3.128, 8.856, 10.567], [8.441, 10.177, 9.862], [4.221, 9.909, 14.51], [5.812, 2.971, 5.864], [0.734, 2.465, 19.35], [0.728, 6.296, 23.225], [7.731, 6.296, 23.218], [4.231, -0.323, 21.747], [5.98, 2.342, 22.848], [7.73, -0.321, 21.749], [5.98, 3.812, 21.455], [9.482, 6.341, 21.262], [9.479, 2.341, 22.854], [5.884, 6.29, 14.714], [4.222, 9.111, 17.905], [4.356, 2.43, 18.803], [0.71, 9.12, 18.03], [5.982, 6.34, 21.262], [9.481, 3.813, 21.464], [2.908, 2.593, 15.406], [0.747, 7.698, 19.467], [4.256, 5.186, 19.644], [7.733, 9.116, 17.862], [7.731, 4.927, 21.745], [7.726, 3.489, 23.275], [9.516, 2.627, 17.469], [0.731, 4.929, 21.75], [7.884, 4.004, 17.687], [2.162, 2.269, 17.307], [7.789, 5.183, 19.568], [0.754, 3.809, 17.782], [2.458, 1.287, 19.067], [2.56, 4.918, 17.806], [1.118, 3.756, 15.625], [2.477, 1.093, 21.265], [2.479, 9.065, 21.464], [9.457, 1.312, 19.075], [0.68, -0.019, 19.597], [0.68, 8.821, 15.839], [0.728, -0.321, 21.751], [5.982, 1.09, 21.265], [5.984, 6.492, 19.122], [2.476, 6.344, 21.267], [2.467, -0.265, 17.798], [4.23, 4.928, 21.746], [4.395, 3.718, 16.031], [4.232, 6.294, 23.221], [4.27, 7.686, 19.312], [9.479, 9.064, 21.459], [4.231, 3.487, 23.273], [4.225, -0.054, 19.606], [5.981, 9.062, 21.458], [5.943, 1.175, 19.188], [7.73, -0.053, 19.597], [5.968, -0.146, 17.658], [0.73, 1.047, 23.226], [7.671, 7.703, 19.282], [9.515, 6.48, 19.177], [2.48, 2.341, 22.851], [9.455, -0.146, 17.683], [7.729, 8.738, 23.275], [0.727, 8.739, 23.276], [0.723, 5.167, 19.572], [9.561, 5.15, 17.635], [2.475, 6.429, 19.176], [2.479, 7.592, 22.852], [4.231, 8.736, 23.275], [0.73, 3.49, 23.278], [7.987, 8.559, 15.767], [7.73, 1.047, 23.224], [5.932, 7.848, 17.32], [4.229, 1.045, 23.22], [2.48, 3.814, 21.462], [9.48, 1.092, 21.268], [5.981, 7.59, 22.848], [9.479, 7.591, 22.848], [5.834, 4.488, 14.988], [9.269, 1.308, 11.866], [9.772, 6.638, 12.332], [4.103, 6.451, 12.753], [2.645, 6.338, 14.929], [3.862, 0.887, 15.023], [2.25, 7.864, 15.704], [1.128, 5.343, 14.674], [2.418, 7.737, 17.587], [9.638, 7.735, 15.697], [4.282, 4.114, 17.946], [10.061, 6.166, 15.049], [7.316, 3.721, 15.792], [7.492, 2.424, 18.914], [6.286, 7.91, 15.34], [9.096, 2.148, 14.889], [1.068, 8.682, 12.172], [3.748, 8.942, 15.777]]}, "run_times": ["melt and quench of 2 cells with the learned potential PET-MAD, 64 runs (162 atoms): 3,101 to 7,456 s each on 4 vCPUs (AMD EPYC, Intel Xeon).", "r²SCAN relaxation, 126 runs (162 atoms): 112 to 1,014 s each on 16 vCPUs (AMD EPYC, Intel Xeon).", "HSE06 single point, 4 runs (162 atoms): 435 to 557 s each on 16 vCPUs (AMD EPYC)."]}